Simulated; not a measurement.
{"formula": "BaPdTe", "space_group": "I4_1md", "property": "point defect", "of": {"defect": "interstitial H"}, "method": {"name": "HSE06 supercell at one k-point, with the atoms held where r²SCAN+rVV10 left them after a search in PBEsol, and corrected for its size", "program": "VASP 6.6.1, with our DFT code for the band gap and the permittivities, and pydefect 0.10.1 for the correction", "known_error": "Hydrogen's levels were 0.09 eV from measured ones on average in eight semiconductors."}, "notes": ["Charges from +1 to −1 were calculated, in a supercell of 54 atoms whose images lie 12.8 Å apart. There, at one mean-value k-point, away from Γ, VASP relaxed eleven defect structures with PBEsol, and then, with r²SCAN+rVV10, the best at each charge that the defect held. A relaxation stops, often at its first step in the second functional, once it is predicted to gain under 4 meV more in the first or 8 meV in the second, and that gain is counted. One that runs out of steps may have up to 50 meV left. The size correction (after Kumagai and Oba) uses a static permittivity of 16.5 to 17.1 by axis.", "VASP then ran HSE06 on three of the defect's structures and on the perfect cell, with the atoms held. Those are the states that were stable in r²SCAN or might become so, and the hybrid hasn't tested any other charge. The valence-band top is the perfect cell's highest level, moved by r²SCAN's step from its k-point to the true top, and the gap of 1.1 eV is HSE06's by our DFT code. These values leave out spin–orbit coupling, which hardly changes the ground state's gap.", "This method can miss carriers that trap themselves on low-spin Co in its oxides, so it may miss one on Pd here, and a shallow level may in truth be deep.", "Only its likeliest places were calculated, so a lower one may have been missed. Only the nearest neighbours are listed, so longer bonds may be left out.", "A shallow level's depth isn't the hybrid's own, since the model takes its mass and permittivity from the study in r²SCAN.", "The remaining notes are on the crystal's structure and ground state.", "Without spin–orbit coupling, a narrow gap in r²SCAN+rVV10 of a compound of Sb, Te, Hg or Tl can be too wide as well as too narrow."], "caution": "Some of these results are doubtful; see the notes after them.", "values": {"host_band_gap_eV": 1.07, "stable_charges": [0, -1], "transition_levels": [{"charges": "0/-1", "above_valence_band_eV": 0.02, "below_conduction_band_eV": 1.06, "kind": "shallow acceptor"}]}, "structure": {"cell": {"a": 4.625, "c": 16.292}, "sites": [["Ba", "4a", 0, 0, 0], ["Pd", "4a", 0, 0, 0.4178], ["Te", "4a", 0, 0, 0.584]], "relaxed_in": "r²SCAN+rVV10", "starting_structure": "a calculated one from the Alexandria database"}, "ground_state": {"method": "r²SCAN+rVV10", "program": "our DFT code", "energy_above_hull_meV_per_atom": 60, "magnetic_order": "none"}, "notes_on_the_results": {"notes": ["As the Fermi level rises through the gap, the defect's charge goes from 0 to −1. (0/−1) is shallow: no deeper state of its hole was found, and a hydrogen-like model with a calculated band mass of 0.36 free-electron masses binds it by roughly 0.017 eV. No positive state was found to be stable in the gap (though the crossing (+1/−1) lies only 0.05 eV inside the valence band).", "Counting from the valence-band top, the study from r²SCAN+rVV10's energies, in the same gap, has (0/−1) shallow, about 0.017 eV from the valence-band top by a hydrogen-like model.", "At a charge of −1, it has 2 Pd at 1.91 Å.", "In HSE06 some of the charge is in a band at a charge of 0, so that state is left out.", "These further numbers aren't settled. A state at a charge of 0 isn't counted, since some of the charge is in a band. If it is counted, then by HSE06's own states, at +1, 0 and −1, (0/−1) lies 0.19 eV above the valence-band top. The energy of so spread a hole depends on the cell. At its one k-point, the perfect crystal's highest filled level lies 0.01 eV below the valence-band top, and the hole gains up to 0.08 eV by exchange with itself.", "The remaining notes are on the crystal's structure and ground state.", "Another structure of this formula, one from Alexandria in space group P6_3/mmc, lies 11 meV per atom below the crystal."]}, "run_times": {"this_property": ["Our DFT code, r²SCAN single point, 2 runs (6 atoms): 8 s (75 k-points) and 12 s (243 k-points) on 4 vCPUs (AMD EPYC).", "Our DFT code, r²SCAN single point with band energies, 3 runs (6 atoms, 147 k-points): from 10 s (bands at 9 k-points) to 23 s (bands at 87 k-points) on 4 vCPUs, summing to 43 s.", "Our DFT code, HSE06 single point with band energies (6 atoms, 147 k-points, bands at 5 k-points): 2.5 min on 16 vCPUs (AMD EPYC).", "Our DFT code, HSE06 single point (6 atoms, 147 k-points): 64 s on 16 vCPUs (Intel Xeon).", "Our DFT code, r²SCAN DFPT Γ-point phonons, permittivity and Born charges with their ground state (6 atoms, 243 k-points, further k-points of its own for the field's response): 82 s on 16 vCPUs (AMD EPYC).", "pydefect, finite-size charge corrections, 13 runs: 2 to 3 s each on 4 vCPUs, summing to 30 s.", "Its runs, timed or not, include those on the perfect crystal, and the semilocal search for the defect's structures."]}}